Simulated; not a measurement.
{"formula": "KBiGeS3", "space_group": "P2_1/m", "property": "refractive index and optical absorption", "method": {"name": "r²SCAN+rVV10 by independent particles, moved to HSE06's gap, without excitons, local fields, phonons or spin–orbit coupling", "program": "dft", "known_error": "In our tests on 54 crystals with direct gaps over 1.2 eV, it missed the refractive index measured below the gap by 3% on average, while Abbe numbers were about a quarter too high, and absorption near the edge was often only half the measured."}, "notes": ["If p, d or f levels of Bi form a band edge, spin–orbit coupling mixes them, which can brighten a weak or forbidden transition, though not one that parity forbids, and can shrink the spread between polarisations.", "The onsets share the error of HSE06's gap. In our tests on 56 compounds of Tl, Pb or Bi, HSE06 without spin–orbit coupling missed the measured gap by 0.5 eV on average, and was usually too wide.", "Coordinates of k are in the reciprocal axes of the conventional cell.", "The remaining notes are on the crystal's structure and ground state.", "Without spin–orbit coupling, the gap in r²SCAN+rVV10 of a compound of Pb, Bi or Po can be far wider than the real one, as it is in PbTe and Bi₂Te₃.", "With spin–orbit coupling a gap in r²SCAN+rVV10 is usually too narrow, so it needn't be nearer the real one than the gap without."], "caution": "Some of these results are doubtful; see the notes after them.", "values": {"refractive_index_at_long_wavelengths": 2.85, "electronic_permittivity": 8.16, "refractive_index_at_589_nm": 3.26, "refractive_index_at_589_nm_by_polarisation": {"at 33° from a": 2.73, "at 50° from c": 2.97, "along b": 4.07}, "birefringence_at_long_wavelengths": 0.622, "birefringence_at_589_nm": 1.341, "abbe_number": null, "onset_of_direct_absorption_at_1_per_μm_eV": 1.79, "onset_above_band_gap_eV": 0.23, "onset_of_direct_absorption_at_10_per_μm_eV": 1.99, "direct_absorption_at_589_nm_per_μm": 9.9, "efficiency_of_an_ideal_solar_cell_0.5_μm_thick_by_direct_absorption_percent": 22.8}, "structure": {"cell": {"a": 8.134, "b": 3.887, "c": 10.83, "beta": 107.2}, "sites": [["K", "2e", 0.251, 0.25, 0.2953], ["Bi", "2e", 0.6443, 0.25, 0.154], ["Ge", "2e", 0.1262, 0.25, 0.5598], ["S", "2e", 0.0856, 0.25, 0.7609], ["S", "2e", 0.6063, 0.25, 0.8855], ["S", "2e", 0.6677, 0.25, 0.4175]], "relaxed_in": "r²SCAN+rVV10", "starting_structure": "a calculated one from the Alexandria database"}, "ground_state": {"method": "r²SCAN+rVV10", "program": "dft", "energy_above_hull_meV_per_atom": 71, "magnetic_order": "none"}, "notes_on_the_results": {"notes": ["Every transition is moved up by 0.35 eV, which makes the least direct gap 1.78 eV, as in HSE06. The band gap in HSE06 is 1.56 eV, and without phonons nothing is absorbed between the two.", "The transition across r²SCAN+rVV10's least direct gap, at a point near k = (0.03, 0, −0.17), is weak: its Kane energy 2|p|²/m is 0.72 eV, as a mean over polarisations. The first transition at that point whose mean Kane energy is 1 eV or more lies 1.06 eV higher.", "Some polarisation reaches 1 per μm at 1.78 eV, and at 2.43 eV all of them do, a spread of 0.65 eV. The first polarisation lies at 38° from a and the last at 14° from c, 84° apart.", "Up to 9 eV, the mean ε₂, smoothed by 0.1 eV, has peaks of 4.9 at 2.7 eV and 15 at 4.6 eV.", "Light of 589 nm lies above the direct gap, so the index there is the real part of a complex one, which we haven't tested and which can change fast with the wavelength. The mean index doesn't rise from 656 nm to 486, where it is 3.56 and 3.27, so it has no Abbe number.", "The mean indices, the absorption, its onsets and the efficiency are from n and k averaged over the three principal polarisations, whose permittivities are the eigenvalues of the complex tensor. The electronic permittivity is the mean of those eigenvalues in the static limit, and so needn't be the mean index squared. At 589 nm the three polarisations have indices of 2.75, 2.96 and 4.07, and coefficients 4πk/λ of 0.44, 9.2 and 20 per μm. The principal polarisations aren't all linear here, so their indices differ from those of linear ones, which give the birefringence. The onsets that are given for single polarisations are for linear ones, which needn't be these. Where the polarisations differ much, a real film or powder can be far from their mean, depending on its grains' size and orientation.", "Sunlight (AM1.5G) offers 26.7 mA/cm² above the band gap of 1.56 eV, of which a film 500 nm thick on a mirror, with no reflection at its front, absorbs 19.7 by direct transitions. With only the radiative loss of a perfect absorber with that gap, a film's efficiency would be 22.8%.", "Spin–orbit coupling, which is left out, narrows the least direct gap by 0.27 eV, and may move the onsets by as much. The absorption at 589 nm could then be much stronger. A solar cell's efficiency could be far from this one."]}, "run_times": {"this_property": ["HSE06 single point with band energies (12 atoms, 48 k-points, bands at 5 k-points): 12 s on 16 vCPUs (AMD EPYC).", "r²SCAN+rVV10 single point with independent-particle optics (12 atoms, 60 k-points, 30-point k-mesh for the optics, 115 bands, k·p interpolation between the k-points): 72 s on 4 vCPUs (Intel Xeon).", "r²SCAN+rVV10 single point with independent-particle optics (12 atoms, 60 k-points, 1 k-point for the optics, 19 empty bands): 44 s on 4 vCPUs (Intel Xeon).", "Together these used 11 vCPU-minutes."]}}